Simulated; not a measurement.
{"formula": "MnPd9Bi2", "space_group": "P4/mmm", "property": "electric field gradients and quadrupole couplings", "method": {"name": "r²SCAN", "program": "our DFT code", "known_error": "In our tests on 74 crystals, none a known magnet or with a U, 83 quadrupole couplings lay typically 10% from the measured ones, but small ones can be far off, and in four salts with nearly degenerate d orbitals Fe's Mössbauer splittings were mostly 1.6 to 3 times too large."}, "notes": ["The gradients are for atoms at rest. Vzz is the tensor's principal value of largest size. A coupling is the size of eQVzz/h, for the isotope's tabulated quadrupole moment Q (Stone, IAEA, INDC(NDS)-0833, 2021, and for Bi arXiv:2503.19488). A site's number counts its element's sites in the structure's order. The gradients are calculated with harder PAW data than usual, which can change the gradients at elements other than Bi by about a tenth.", "Spin–orbit coupling is left out, which can move the gradients at and beside Bi. In our tests it moved some heavy elements' by next to nothing, and Bi's in Bi₂Se₃ by over half.", "The gradients are those of the magnetic state, whose order, uneven filling of the orbitals or slight distortion can give a site a gradient or an asymmetry that the structure's symmetry forbids. Where it makes a site's atoms differ, the largest is given. An NQR line leaves out the hyperfine field of that order, which would split it.", "The remaining notes are on the crystal's structure and ground state.", "r²SCAN can give a metal moments that are too large, or that the real one lacks, and can choose the wrong order."], "caution": "Some of these results are doubtful; see the notes after them.", "values": {"sites": {"Mn": {"Vzz_1e21_V_per_m2": 0.63, "asymmetry": 0.0, "isotope": "55Mn", "quadrupole_coupling_size_MHz": 5.01, "highest_NQR_line_MHz": 1.5}, "Pd1": {"Vzz_1e21_V_per_m2": -3.11, "asymmetry": 0.0, "isotope": "105Pd", "quadrupole_coupling_size_MHz": 49.6, "highest_NQR_line_MHz": 14.9}, "Pd2": {"Vzz_1e21_V_per_m2": -8.66, "asymmetry": 0.09, "isotope": "105Pd", "quadrupole_coupling_size_MHz": 138, "highest_NQR_line_MHz": 41.4}, "Pd3": {"Vzz_1e21_V_per_m2": -9.44, "asymmetry": 0.0, "isotope": "105Pd", "quadrupole_coupling_size_MHz": 151, "highest_NQR_line_MHz": 45.2}, "Pd4": {"Vzz_1e21_V_per_m2": -6.43, "asymmetry": 0.19, "isotope": "105Pd", "quadrupole_coupling_size_MHz": 103, "highest_NQR_line_MHz": 30.5}, "Bi": {"Vzz_1e21_V_per_m2": 3.34, "asymmetry": 0.0, "Vzz_axis": "along c", "isotope": "209Bi", "quadrupole_coupling_size_MHz": 34.1, "highest_NQR_line_MHz": 5.69}}}, "structure": {"cell": {"a": 4.036, "c": 12.106}, "sites": [["Mn", "1a", 0, 0, 0], ["Pd", "1c", 0.5, 0.5, 0], ["Pd", "2e", 0, 0.5, 0.5], ["Pd", "2h", 0.5, 0.5, 0.3334], ["Pd", "4i", 0, 0.5, 0.1562], ["Bi", "2g", 0, 0, 0.3216]], "relaxed_in": "r²SCAN", "starting_structure": "a calculated one from the Alexandria database"}, "ground_state": {"method": "r²SCAN", "program": "our DFT code", "energy_above_hull_meV_per_atom": 0, "magnetic_order": "antiferromagnetic", "kind_of_order_is_decided_in_this_method": false}, "notes_on_the_results": {"notes": ["By Löwdin's projections, Bi's p orbital along the axis of Vzz holds 1.00 electrons, and the two across it 1.00 each on average. These counts move charge from anions to cations, so they compare only between sites with like neighbours, and to about 0.03 electron. In our tests an imbalance of under 0.2 electron followed the gradient poorly.", "The gradient at Pd1, Pd2, Pd3 and Pd4 is what is left of large parts that cancel. In our repeats of gradients over 0.3 × 10²¹ V/m² that passed our other checks, our DFT code's and VASP's sizes differed by over a quarter at 3 of 36 sites of Pd and 12 of 55 of Pt.", "At Mn, Pd1, Pd2, Pd3 and Pd4, a coarser mesh of k-points may change the gradient by up to a quarter, or by 0.04 × 10²¹ V/m² where it is small.", "The remaining notes are on the crystal's structure and ground state.", "The magnetic order is undecided, since the lowest states are too close to rank with confidence."]}, "run_times": {"this_property": ["Our DFT code, r²SCAN single point with electric field gradients, 2 runs (24 atoms, spin-polarised, 800 eV cutoff): 5.0 min (242 k-points) and 5.5 min (484 k-points) on 16 vCPUs (Intel Xeon).", "Our DFT code, r²SCAN single point (24 atoms, 242 k-points, spin-polarised): 79 s on 16 vCPUs (AMD EPYC).", "Together these used 3.2 vCPU-hours."]}}